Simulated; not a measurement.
{"material": "amorphous Ge₀.₇Hf₀.₃O₁.₇₁N₀.₁₉ on InP", "family": "amorphous insulators on silicon, germanium and other cubic channels", "design": {"channel": "InP", "host": "Ge", "guest": "Hf", "share": 0.3, "nitrogen": 0.1}, "what": "one periodic stack of amorphous Ge₀.₇Hf₀.₃O₁.₇₁N₀.₁₉ and InP(001), with two interfaces", "formula": "Hf16In48Ge37N12O100P40", "method": "A stack is periodic, with two abrupt interfaces on InP(001), and has no native oxide, interlayer, hydrogen or fixed charge. Both of the channel's faces end in In. The insulator has just enough extra anions to take the electrons of the faces' cut bonds. The insulator was melted and quenched between the faces by the learned potential PET-MAD, with every mass set to 25 u, under restraints that keep the channel whole, its back bonds free of anions, the anions apart and the film unpolarised. Then r²SCAN relaxed it for up to about eight steps at one k-point, with the channel's inner planes held, and lined up the two sides by the potentials at their atoms. The insulator's edges are medians over 6 cells of the glass alone, which PET-MAD quenched and r²SCAN relaxed. They are from PBE0 with 1/ε∞ of exact exchange, in one snapshot of PET-MAD's zero-point and 300 K vibrations. The channel's edges are HSE06's at r²SCAN's lattice, with the valence edge raised as spin–orbit coupling raises r²SCAN's. The code is our DFT code, but for the channel's lattice and spin–orbit shift and the glass's ε∞, which are VASP's.", "check_against_measurements": {"summary": "This method failed its check, against internal photoemission from one group on 12 channels and photoemission from seven groups on silicon. Between channels, a change in the insulator's conduction edge over the channel's valence edge was 0.68 eV off (root mean square), where 0.5 was allowed and predicting no change gives 0.70. A change of insulator was 0.69 eV off for electrons, against 0.64, and 0.87 for holes, against 0.92. Without silica, both were about twice as far off as predicting no change. Against internal photoemission, the conduction edges of insulators other than silica lay 0.5 eV too low on silicon, on average, and 0.5 eV too high on germanium. Barriers for holes were 0.7 eV too high on average, and Al₂O₃'s and HfO₂'s on silicon 0.9 to 2.3 eV too high. Nine of the alloy channels weren't compared, SiGe among them. The channel's gap, which the barrier for electrons subtracts, is unchecked, as are the density, the permittivity and the bonds.", "properties": {}}, "caveats": ["The potential feels no long-range field, and it sets where the ions near the interface end up, and so the interface's dipole. Melting eight pairs again in r²SCAN moved their mean barriers by up to 0.7 eV, and the standard errors leave that out.", "A stack has a gap if r²SCAN gives it over 0.3 eV at its one k-point. The others are averaged in, and the mean is unsound if they are the majority.", "By our own rule, a cell is partly crystallised if its cations' strongest Bragg peak is over half a perfect crystal's. Glassy ones have 0.15 to 0.4 of it, and some lie between.", "The hybrid's gaps of these glasses can miss those of real films by about 2 eV either way. Silica's is 9.9 eV against a measured 8.9 (Afanas'ev and Stesmans, 2000)."], "this_stack": {"electron_barrier_ev": 1.944, "hole_barrier_ev": 2.157, "r2scan_gap_at_one_k_point_ev": 1.533}, "mean_of_all_stacks": {"electron_barrier_ev": 1.763, "hole_barrier_ev": 2.338, "percent_with_a_gap": 60.0}, "partly_crystallised": false, "strongest_bragg_peak_of_the_cations": 0.191, "mean_atom_of_the_channel_faces": {"bonds_to_insulator_anions": 2.375, "bonds_to_insulator_cations": 0.188, "bonds_along_the_face": 0.0, "share_with_under_four_bonds": 0.062}, "largest_force_left_ev_angstrom": 0.102, "quench_ps": 14.4, "structure_from_learned_potential": {"lattice_angstrom": [[11.81, 0.0, 0.0], [0.0, 11.81, 0.0], [0.0, 0.0, 33.961]], "sites_fractional": [["In", 0.0183, 0.9918, 0.433], ["In", 0.2325, 0.2605, 0.4281], ["In", 0.0074, 0.5136, 0.4328], ["In", 0.252, 0.7938, 0.4487], ["In", 0.4861, 0.0035, 0.4397], ["In", 0.7791, 0.2841, 0.4323], ["In", 0.4918, 0.5065, 0.4311], ["In", 0.7532, 0.7711, 0.4309], ["P", 0.1177, 0.3873, 0.3862], ["P", 0.3787, 0.138, 0.3928], ["P", 0.1373, 0.87, 0.3878], ["P", 0.3672, 0.6428, 0.3956], ["P", 0.6275, 0.3818, 0.3907], ["P", 0.8845, 0.13, 0.3943], ["P", 0.6159, 0.8851, 0.3906], ["P", 0.881, 0.6413, 0.3915], ["In", 0.0001, 0.2491, 0.3462], ["In", 0.2571, 0.0071, 0.3484], ["In", 0.0063, 0.7562, 0.3458], ["In", 0.2584, 0.5101, 0.3481], ["In", 0.5038, 0.2529, 0.3475], ["In", 0.7518, 0.0048, 0.3493], ["In", 0.4989, 0.7508, 0.3484], ["In", 0.755, 0.5082, 0.348], ["P", 0.125, 0.125, 0.3043], ["P", 0.375, 0.375, 0.3043], ["P", 0.125, 0.625, 0.3043], ["P", 0.375, 0.875, 0.3043], ["P", 0.625, 0.125, 0.3043], ["P", 0.875, 0.375, 0.3043], ["P", 0.625, 0.625, 0.3043], ["P", 0.875, 0.875, 0.3043], ["In", 0.0, 0.0, 0.2608], ["In", 0.25, 0.25, 0.2608], ["In", 0.0, 0.5, 0.2608], ["In", 0.25, 0.75, 0.2608], ["In", 0.5, 0.0, 0.2608], ["In", 0.75, 0.25, 0.2608], ["In", 0.5, 0.5, 0.2608], ["In", 0.75, 0.75, 0.2608], ["P", 0.125, 0.375, 0.2173], ["P", 0.375, 0.125, 0.2173], ["P", 0.125, 0.875, 0.2173], ["P", 0.375, 0.625, 0.2173], ["P", 0.625, 0.375, 0.2173], ["P", 0.875, 0.125, 0.2173], ["P", 0.625, 0.875, 0.2173], ["P", 0.875, 0.625, 0.2173], ["In", 0.0, 0.25, 0.1739], ["In", 0.25, 0.0, 0.1739], ["In", 0.0, 0.75, 0.1739], ["In", 0.25, 0.5, 0.1739], ["In", 0.5, 0.25, 0.1739], ["In", 0.75, 0.0, 0.1739], ["In", 0.5, 0.75, 0.1739], ["In", 0.75, 0.5, 0.1739], ["P", 0.125, 0.125, 0.1304], ["P", 0.375, 0.375, 0.1304], ["P", 0.125, 0.625, 0.1304], ["P", 0.375, 0.875, 0.1304], ["P", 0.625, 0.125, 0.1304], ["P", 0.875, 0.375, 0.1304], ["P", 0.625, 0.625, 0.1304], ["P", 0.875, 0.875, 0.1304], ["In", 0.0004, 0.999, 0.0859], ["In", 0.2438, 0.2598, 0.0866], ["In", 0.9937, 0.5029, 0.0867], ["In", 0.2436, 0.7558, 0.0873], ["In", 0.5001, 0.0013, 0.0875], ["In", 0.7513, 0.2522, 0.0865], ["In", 0.4971, 0.4979, 0.0867], ["In", 0.7519, 0.7522, 0.0868], ["P", 0.1209, 0.3883, 0.0424], ["P", 0.375, 0.1323, 0.0466], ["P", 0.1262, 0.8795, 0.0401], ["P", 0.3594, 0.6192, 0.0468], ["P", 0.6284, 0.3787, 0.0414], ["P", 0.874, 0.1253, 0.0415], ["P", 0.6306, 0.8813, 0.045], ["P", 0.8778, 0.6327, 0.0416], ["In", 0.0283, 0.2323, 0.0041], ["In", 0.2696, 0.001, 0.0012], ["In", 0.0047, 0.7516, 0.9948], ["In", 0.2226, 0.54, 0.9944], ["In", 0.5218, 0.2271, 0.0042], ["In", 0.7426, 0.0053, 0.9965], ["In", 0.4884, 0.7488, 0.0109], ["In", 0.7252, 0.537, 0.0017], ["O", 0.7545, 0.2543, 0.5988], ["O", 0.1366, 0.1456, 0.7901], ["Hf", 0.5587, 0.8582, 0.8497], ["O", 0.8873, 0.3774, 0.7569], ["Ge", 0.3774, 0.3778, 0.9386], ["Ge", 0.7221, 0.9908, 0.4812], ["O", 0.9442, 0.8975, 0.5338], ["Hf", 0.4486, 0.5779, 0.8262], ["Ge", 0.4897, 0.407, 0.5123], ["O", 0.3789, 0.8964, 0.465], ["O", 0.6129, 0.8913, 0.49], ["O", 0.7053, 0.5078, 0.9407], ["N", 0.3375, 0.372, 0.8879], ["O", 0.675, 0.4657, 0.7924], ["Hf", 0.4109, 0.8559, 0.9297], ["Ge", 0.7276, 0.168, 0.8349], ["Hf", 0.5406, 0.1316, 0.9121], ["O", 0.4776, 0.4763, 0.9511], ["O", 0.7817, 0.4113, 0.8679], ["O", 0.0979, 0.8786, 0.4745], ["N", 0.1722, 0.1612, 0.8805], ["Ge", 0.0817, 0.4129, 0.5965], ["Ge", 0.5463, 0.9909, 0.7008], ["Hf", 0.7665, 0.5195, 0.4985], ["Ge", 0.8111, 0.5439, 0.6621], ["Ge", 0.8498, 0.3655, 0.7092], ["Ge", 0.6285, 0.7692, 0.5202], ["Ge", 0.7518, 0.9686, 0.5741], ["Ge", 0.7999, 0.3883, 0.588], ["O", 0.496, 0.9503, 0.7993], ["Hf", 0.5522, 0.6126, 0.929], ["Ge", 0.1648, 0.0734, 0.9231], ["O", 0.7302, 0.4485, 0.5474], ["O", 0.4984, 0.5849, 0.6131], ["O", 0.0031, 0.3782, 0.833], ["Ge", 0.4197, 0.0612, 0.7737], ["O", 0.5891, 0.2241, 0.6566], ["Ge", 0.5735, 0.3538, 0.7903], ["O", 0.5398, 0.5646, 0.8717], ["O", 0.5662, 0.3631, 0.7388], ["O", 0.8439, 0.07, 0.9464], ["O", 0.5302, 0.2666, 0.5236], ["O", 0.4596, 0.994, 0.6503], ["O", 0.0828, 0.9155, 0.7555], ["O", 0.1482, 0.1099, 0.4499], ["Ge", 0.2555, 0.815, 0.667], ["O", 0.5741, 0.636, 0.6895], ["Hf", 0.211, 0.7565, 0.8505], ["Ge", 0.3021, 0.2338, 0.8663], ["O", 0.8329, 0.9206, 0.4572], ["Ge", 0.6513, 0.195, 0.5057], ["Hf", 0.2422, 0.5175, 0.5114], ["O", 0.8617, 0.9083, 0.882], ["O", 0.2857, 0.4476, 0.6212], ["Ge", 0.0603, 0.5961, 0.9149], ["O", 0.4305, 0.1633, 0.8698], ["O", 0.2336, 0.9621, 0.663], ["Hf", 0.4021, 0.8095, 0.7681], ["O", 0.7309, 0.6764, 0.7559], ["N", 0.111, 0.6435, 0.9623], ["O", 0.9882, 0.0375, 0.8196], ["Hf", 0.2397, 0.3711, 0.6751], ["O", 0.6876, 0.6796, 0.4816], ["Ge", 0.8179, 0.4503, 0.9144], ["O", 0.4116, 0.8968, 0.988], ["O", 0.2809, 0.5778, 0.8434], ["O", 0.2238, 0.3029, 0.733], ["Ge", 0.8252, 0.1944, 0.9152], ["O", 0.134, 0.5457, 0.4705], ["O", 0.0766, 0.6929, 0.8761], ["O", 0.2705, 0.7893, 0.7185], ["Ge", 0.0894, 0.9209, 0.5246], ["O", 0.1332, 0.1302, 0.9716], ["O", 0.3307, 0.1967, 0.67], ["O", 0.5003, 0.7066, 0.5326], ["O", 0.75, 0.4975, 0.6195], ["O", 0.4848, 0.6439, 0.7691], ["O", 0.4503, 0.4179, 0.8073], ["N", 0.7489, 0.8177, 0.5543], ["N", 0.4867, 0.1049, 0.7288], ["Hf", 0.7355, 0.1479, 0.646], ["Ge", 0.3227, 0.0696, 0.6464], ["O", 0.7563, 0.2883, 0.4928], ["Hf", 0.0311, 0.2159, 0.8402], ["O", 0.298, 0.9694, 0.7715], ["O", 0.624, 0.6672, 0.9828], ["O", 0.0685, 0.5539, 0.6169], ["Ge", 0.2403, 0.2585, 0.7797], ["O", 0.8814, 0.6682, 0.6641], ["Ge", 0.5173, 0.9154, 0.6082], ["O", 0.9172, 0.5576, 0.9214], ["O", 0.1231, 0.4712, 0.8968], ["O", 0.3816, 0.7646, 0.6466], ["O", 0.1171, 0.3199, 0.6333], ["O", 0.6809, 0.7671, 0.8295], ["O", 0.2938, 0.6903, 0.4985], ["O", 0.594, 0.8015, 0.6274], ["Ge", 0.3127, 0.9976, 0.5576], ["O", 0.8788, 0.6378, 0.5161], ["O", 0.8853, 0.8314, 0.8012], ["O", 0.4172, 0.6977, 0.9532], ["O", 0.5936, 0.4789, 0.4842], ["O", 0.8855, 0.8637, 0.9668], ["N", 0.2176, 0.8776, 0.5493], ["O", 0.3189, 0.091, 0.5167], ["O", 0.381, 0.4347, 0.4758], ["Ge", 0.8976, 0.7578, 0.5453], ["O", 0.947, 0.1696, 0.8887], ["O", 0.2369, 0.7413, 0.7877], ["N", 0.4265, 0.8951, 0.566], ["N", 0.1381, 0.7405, 0.6472], ["O", 0.7398, 0.0186, 0.8252], ["Ge", 0.1383, 0.6789, 0.5986], ["N", 0.2137, 0.3199, 0.8282], ["O", 0.2934, 0.0094, 0.9385], ["O", 0.4014, 0.4024, 0.6854], ["O", 0.2674, 0.3859, 0.9717], ["O", 0.7415, 0.0645, 0.5281], ["O", 0.5482, 0.7727, 0.9009], ["Hf", 0.6195, 0.565, 0.7402], ["Ge", 0.1362, 0.9942, 0.7952], ["Hf", 0.8544, 0.4272, 0.8136], ["O", 0.7354, 0.4748, 0.7017], ["O", 0.2925, 0.8058, 0.8954], ["O", 0.9329, 0.4548, 0.6768], ["Ge", 0.2263, 0.4464, 0.8614], ["O", 0.8301, 0.0297, 0.6102], ["O", 0.165, 0.5075, 0.6938], ["Ge", 0.3688, 0.5366, 0.5959], ["Ge", 0.5125, 0.6917, 0.6486], ["O", 0.0458, 0.6935, 0.7306], ["O", 0.9438, 0.3921, 0.5771], ["O", 0.6758, 0.0121, 0.6796], ["O", 0.6144, 0.1079, 0.9695], ["Ge", 0.9225, 0.9491, 0.9266], ["O", 0.5178, 0.9722, 0.8964], ["N", 0.6327, 0.1057, 0.4615], ["O", 0.8227, 0.2396, 0.6856], ["O", 0.405, 0.4692, 0.5487], ["O", 0.8488, 0.2347, 0.8187], ["O", 0.4258, 0.7639, 0.8284], ["Ge", 0.3482, 0.7655, 0.5428], ["O", 0.0309, 0.7255, 0.5666], ["O", 0.497, 0.8649, 0.7224], ["O", 0.37, 0.1905, 0.7926], ["O", 0.8698, 0.5957, 0.816], ["O", 0.1541, 0.4416, 0.552], ["Hf", 0.047, 0.6116, 0.6793], ["O", 0.8499, 0.3205, 0.9423], ["O", 0.0848, 0.0738, 0.5273], ["O", 0.611, 0.2195, 0.8076], ["O", 0.2114, 0.2884, 0.489], ["Hf", 0.4843, 0.2659, 0.6971], ["Ge", 0.7938, 0.7123, 0.8011], ["Ge", 0.1445, 0.7822, 0.7494], ["N", 0.2762, 0.6466, 0.5722], ["N", 0.6947, 0.1788, 0.8877], ["Ge", 0.8739, 0.9491, 0.8319], ["O", 0.8563, 0.445, 0.4549], ["O", 0.4507, 0.2462, 0.9475], ["O", 0.1689, 0.913, 0.8358], ["Ge", 0.1879, 0.1456, 0.4998], ["O", 0.301, 0.0951, 0.5965], ["O", 0.6168, 0.0148, 0.5917], ["O", 0.0677, 0.9584, 0.9213]]}, "structure_after_r2scan": {"lattice_angstrom": [[11.81, 0.0, 0.0], [0.0, 11.81, 0.0], [0.0, 0.0, 33.961]], "sites_fractional": [["In", 0.0262, 0.9902, 0.43], ["In", 0.2414, 0.2639, 0.4338], ["In", 0.9883, 0.4994, 0.4306], ["In", 0.2441, 0.7757, 0.4481], ["In", 0.4733, 0.9871, 0.4387], ["In", 0.7717, 0.2743, 0.4344], ["In", 0.4853, 0.4936, 0.4287], ["In", 0.7424, 0.7569, 0.4339], ["P", 0.1164, 0.3765, 0.3884], ["P", 0.3754, 0.1355, 0.3942], ["P", 0.1411, 0.8649, 0.3859], ["P", 0.3619, 0.6351, 0.396], ["P", 0.6269, 0.3743, 0.3902], ["P", 0.8799, 0.1228, 0.3957], ["P", 0.6099, 0.874, 0.3913], ["P", 0.8728, 0.6377, 0.3914], ["In", 0.997, 0.2441, 0.347], ["In", 0.257, 0.0074, 0.3479], ["In", 0.0028, 0.7535, 0.346], ["In", 0.2513, 0.5035, 0.3484], ["In", 0.5002, 0.2481, 0.3474], ["In", 0.746, 0.9978, 0.3501], ["In", 0.493, 0.7443, 0.348], ["In", 0.7512, 0.5038, 0.3475], ["P", 0.125, 0.125, 0.3043], ["P", 0.375, 0.375, 0.3043], ["P", 0.125, 0.625, 0.3043], ["P", 0.375, 0.875, 0.3043], ["P", 0.625, 0.125, 0.3043], ["P", 0.875, 0.375, 0.3043], ["P", 0.625, 0.625, 0.3043], ["P", 0.875, 0.875, 0.3043], ["In", 0.0, 0.0, 0.2608], ["In", 0.25, 0.25, 0.2608], ["In", 0.0, 0.5, 0.2608], ["In", 0.25, 0.75, 0.2608], ["In", 0.5, 0.0, 0.2608], ["In", 0.75, 0.25, 0.2608], ["In", 0.5, 0.5, 0.2608], ["In", 0.75, 0.75, 0.2608], ["P", 0.125, 0.375, 0.2173], ["P", 0.375, 0.125, 0.2173], ["P", 0.125, 0.875, 0.2173], ["P", 0.375, 0.625, 0.2173], ["P", 0.625, 0.375, 0.2173], ["P", 0.875, 0.125, 0.2173], ["P", 0.625, 0.875, 0.2173], ["P", 0.875, 0.625, 0.2173], ["In", 0.0, 0.25, 0.1739], ["In", 0.25, 0.0, 0.1739], ["In", 0.0, 0.75, 0.1739], ["In", 0.25, 0.5, 0.1739], ["In", 0.5, 0.25, 0.1739], ["In", 0.75, 0.0, 0.1739], ["In", 0.5, 0.75, 0.1739], ["In", 0.75, 0.5, 0.1739], ["P", 0.125, 0.125, 0.1304], ["P", 0.375, 0.375, 0.1304], ["P", 0.125, 0.625, 0.1304], ["P", 0.375, 0.875, 0.1304], ["P", 0.625, 0.125, 0.1304], ["P", 0.875, 0.375, 0.1304], ["P", 0.625, 0.625, 0.1304], ["P", 0.875, 0.875, 0.1304], ["In", 0.9991, 0.0007, 0.0835], ["In", 0.2463, 0.2556, 0.0877], ["In", 0.9965, 0.4988, 0.0867], ["In", 0.245, 0.7523, 0.0872], ["In", 0.5019, 0.9988, 0.0874], ["In", 0.7604, 0.2451, 0.0851], ["In", 0.5023, 0.4933, 0.0871], ["In", 0.755, 0.7488, 0.0868], ["P", 0.1392, 0.3967, 0.0455], ["P", 0.3724, 0.1254, 0.0455], ["P", 0.126, 0.8706, 0.0392], ["P", 0.3639, 0.6139, 0.0484], ["P", 0.6316, 0.3729, 0.0417], ["P", 0.8942, 0.1388, 0.0371], ["P", 0.6359, 0.8801, 0.0449], ["P", 0.8767, 0.6248, 0.0416], ["In", 0.0851, 0.2522, 0.9951], ["In", 0.2702, 0.9891, 0.9998], ["In", 0.014, 0.7309, 0.9947], ["In", 0.2572, 0.5343, 0.9873], ["In", 0.5219, 0.2237, 0.0048], ["In", 0.7475, 0.0163, 0.0013], ["In", 0.4926, 0.7461, 0.0135], ["In", 0.7281, 0.5291, 0.9996], ["O", 0.7108, 0.242, 0.609], ["O", 0.1239, 0.1045, 0.7857], ["Hf", 0.5503, 0.8173, 0.8527], ["O", 0.8849, 0.3446, 0.7565], ["Ge", 0.3441, 0.3342, 0.9377], ["Ge", 0.7041, 0.9707, 0.4833], ["O", 0.9292, 0.8642, 0.5313], ["Hf", 0.4166, 0.5338, 0.8305], ["Ge", 0.4693, 0.3843, 0.5082], ["O", 0.3606, 0.8888, 0.4661], ["O", 0.5959, 0.8691, 0.4918], ["O", 0.6748, 0.4722, 0.9417], ["N", 0.3076, 0.3315, 0.8872], ["O", 0.6662, 0.4195, 0.7907], ["Hf", 0.3925, 0.8267, 0.9295], ["Ge", 0.7121, 0.1298, 0.8334], ["Hf", 0.5341, 0.0976, 0.915], ["O", 0.4091, 0.4598, 0.9553], ["O", 0.7692, 0.3895, 0.8679], ["O", 0.0825, 0.8632, 0.4703], ["N", 0.1628, 0.1153, 0.8754], ["Ge", 0.033, 0.3847, 0.589], ["Ge", 0.5203, 0.9549, 0.7046], ["Hf", 0.747, 0.4943, 0.5034], ["Ge", 0.7905, 0.5077, 0.6667], ["Ge", 0.8293, 0.323, 0.7113], ["Ge", 0.6113, 0.7468, 0.5218], ["Ge", 0.7228, 0.949, 0.5762], ["Ge", 0.7529, 0.3699, 0.5909], ["O", 0.4807, 0.9073, 0.8039], ["Hf", 0.5217, 0.5798, 0.9326], ["Ge", 0.1548, 0.0381, 0.9203], ["O", 0.6794, 0.4262, 0.5506], ["O", 0.4757, 0.5443, 0.6121], ["O", 0.9912, 0.342, 0.8341], ["Ge", 0.4007, 0.0145, 0.7795], ["O", 0.5483, 0.1743, 0.6661], ["Ge", 0.5582, 0.3158, 0.7911], ["O", 0.5018, 0.5222, 0.8775], ["O", 0.5275, 0.3376, 0.7405], ["O", 0.8323, 0.032, 0.9445], ["O", 0.5088, 0.246, 0.5218], ["O", 0.4319, 0.9533, 0.6534], ["O", 0.0696, 0.8625, 0.7555], ["O", 0.1476, 0.1099, 0.4514], ["Ge", 0.2409, 0.7628, 0.6712], ["O", 0.5599, 0.5929, 0.6887], ["Hf", 0.1765, 0.7163, 0.854], ["Ge", 0.2925, 0.1921, 0.8624], ["O", 0.8161, 0.9057, 0.4595], ["Ge", 0.6333, 0.1772, 0.5054], ["Hf", 0.213, 0.4852, 0.5092], ["O", 0.8545, 0.8758, 0.8801], ["O", 0.2573, 0.4137, 0.6106], ["Ge", 0.0381, 0.5546, 0.9204], ["O", 0.424, 0.1361, 0.8754], ["O", 0.2097, 0.9082, 0.6668], ["Hf", 0.3898, 0.7612, 0.7716], ["O", 0.7004, 0.6402, 0.7595], ["N", 0.1071, 0.6061, 0.9641], ["O", 0.9709, 0.0044, 0.8155], ["Hf", 0.2184, 0.3177, 0.6575], ["O", 0.6804, 0.658, 0.4846], ["Ge", 0.7926, 0.4156, 0.9163], ["O", 0.4128, 0.8843, 0.986], ["O", 0.248, 0.5364, 0.8464], ["O", 0.2782, 0.2599, 0.7369], ["Ge", 0.8142, 0.1572, 0.9134], ["O", 0.118, 0.531, 0.4673], ["O", 0.045, 0.6525, 0.8814], ["O", 0.2604, 0.7391, 0.7226], ["Ge", 0.0696, 0.8995, 0.5203], ["O", 0.135, 0.1051, 0.9681], ["O", 0.2849, 0.1498, 0.6711], ["O", 0.4825, 0.6851, 0.5337], ["O", 0.7277, 0.4895, 0.6217], ["O", 0.4571, 0.5924, 0.7703], ["O", 0.441, 0.3741, 0.8137], ["N", 0.7296, 0.7996, 0.5567], ["N", 0.4534, 0.064, 0.7333], ["Hf", 0.698, 0.1169, 0.6514], ["Ge", 0.2918, 0.0195, 0.6491], ["O", 0.7374, 0.2757, 0.4949], ["Hf", 0.018, 0.176, 0.8377], ["O", 0.2785, 0.9229, 0.7776], ["O", 0.606, 0.6423, 0.9825], ["O", 0.0354, 0.5145, 0.6172], ["Ge", 0.2345, 0.2139, 0.781], ["O", 0.8715, 0.6223, 0.6766], ["Ge", 0.4916, 0.8784, 0.6103], ["O", 0.8959, 0.5138, 0.9327], ["O", 0.0928, 0.4275, 0.9], ["O", 0.3673, 0.7224, 0.6491], ["O", 0.0886, 0.2779, 0.6171], ["O", 0.6771, 0.7278, 0.8355], ["O", 0.2762, 0.6641, 0.4977], ["O", 0.573, 0.7639, 0.627], ["Ge", 0.2884, 0.9695, 0.5584], ["O", 0.8561, 0.6047, 0.5277], ["O", 0.869, 0.795, 0.7991], ["O", 0.3907, 0.6741, 0.9581], ["O", 0.5749, 0.4624, 0.4836], ["O", 0.8859, 0.8183, 0.9641], ["N", 0.1957, 0.8529, 0.5452], ["O", 0.2985, 0.0782, 0.5223], ["O", 0.3671, 0.4007, 0.4682], ["Ge", 0.8768, 0.7353, 0.5508], ["O", 0.9389, 0.1362, 0.8879], ["O", 0.2246, 0.698, 0.793], ["N", 0.3954, 0.8628, 0.5697], ["N", 0.1296, 0.6771, 0.6533], ["O", 0.7259, 0.9812, 0.8238], ["Ge", 0.1109, 0.6405, 0.6019], ["N", 0.194, 0.2806, 0.8266], ["O", 0.2838, 0.9747, 0.936], ["O", 0.3747, 0.3576, 0.6728], ["O", 0.2287, 0.3433, 0.9698], ["O", 0.7173, 0.046, 0.5309], ["O", 0.5279, 0.7331, 0.904], ["Hf", 0.5952, 0.5248, 0.7414], ["Ge", 0.1205, 0.9507, 0.794], ["Hf", 0.8438, 0.3923, 0.8136], ["O", 0.7158, 0.4328, 0.7051], ["O", 0.2776, 0.7681, 0.8932], ["O", 0.9046, 0.4027, 0.6739], ["Ge", 0.19, 0.4024, 0.8621], ["O", 0.798, 0.0113, 0.6129], ["O", 0.132, 0.4197, 0.6901], ["Ge", 0.3465, 0.5104, 0.5912], ["Ge", 0.4976, 0.6495, 0.6479], ["O", 0.0525, 0.6228, 0.7353], ["O", 0.8928, 0.3664, 0.5728], ["O", 0.6492, 0.9714, 0.6826], ["O", 0.6134, 0.1014, 0.9716], ["Ge", 0.9127, 0.9104, 0.9257], ["O", 0.5105, 0.9368, 0.8985], ["N", 0.6191, 0.0862, 0.4626], ["O", 0.7908, 0.1938, 0.6928], ["O", 0.378, 0.4485, 0.5425], ["O", 0.8329, 0.2016, 0.8186], ["O", 0.4279, 0.715, 0.8299], ["Ge", 0.3208, 0.7395, 0.5424], ["O", 0.9979, 0.716, 0.5808], ["O", 0.4795, 0.8256, 0.7266], ["O", 0.3471, 0.1344, 0.8051], ["O", 0.8591, 0.5601, 0.8135], ["O", 0.0998, 0.4366, 0.5464], ["Hf", 0.0327, 0.5497, 0.6829], ["O", 0.8243, 0.2835, 0.9411], ["O", 0.0626, 0.0527, 0.5241], ["O", 0.5963, 0.1784, 0.8049], ["O", 0.1972, 0.2817, 0.4957], ["Hf", 0.436, 0.2343, 0.7031], ["Ge", 0.778, 0.6761, 0.8017], ["Ge", 0.1338, 0.7297, 0.7529], ["N", 0.2486, 0.6212, 0.5724], ["N", 0.6827, 0.141, 0.8863], ["Ge", 0.8604, 0.9129, 0.8297], ["O", 0.8423, 0.4332, 0.4581], ["O", 0.4426, 0.2253, 0.9488], ["O", 0.13, 0.8674, 0.8363], ["Ge", 0.1721, 0.1342, 0.5025], ["O", 0.2633, 0.0524, 0.6003], ["O", 0.5851, 0.9841, 0.594], ["O", 0.0586, 0.9245, 0.9229]]}, "definitions": "The barrier for holes is the channel's valence edge less the insulator's, and that for electrons is the insulator's conduction edge less the channel's. By our own rule, the glass's valence edge passes over one filled level for every 20 anions, which in oxides usually puts it 0.2 to 0.7 eV under the highest, and with nitrogen can put it further. Its conduction edge passes over up to as many empty levels that are spread over fewer than ten atoms.", "run_times": ["r²SCAN and HSE06 on the channel's crystal in our DFT code (8 atoms): 28 s on 16 vCPUs (AMD EPYC).", "melt, quench and vibrations of the glass with PET-MAD, 6 runs (116 atoms): 2,108 to 3,482 s each on 4 vCPUs (AMD EPYC).", "r²SCAN relaxation of the glass in our DFT code, 6 runs (116 atoms): 373 to 1,327 s each on 16 vCPUs (AMD EPYC, Intel Xeon).", "levels of the glass in our DFT code, once with HSE06 and twice with dielectric-dependent PBE0, 6 runs (116 atoms): 605 to 1,160 s each on 16 vCPUs (AMD EPYC, Intel Xeon).", "melt and quench of the insulator on the channel with PET-MAD, 10 runs (253 atoms): 965 to 2,109 s each on 16 vCPUs (AMD EPYC).", "r²SCAN relaxation of the stack in our DFT code, 10 runs (253 atoms): 334 to 861 s each on 16 vCPUs (AMD EPYC, Intel Xeon)."]}